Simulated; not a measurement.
{"conductor": "Mo (bcc)", "boundary": "Σ11 (113)[1-10] symmetric tilt boundary", "disorientation_deg": 50.5, "guest": "Ag", "series": ["The resistance that guests add to the Σ11 (113)[1-10] symmetric tilt boundary of Mo (bcc)", "The resistance that Ag adds to conductors' grain boundaries"], "method": "Landauer transmission at zero bias between two semi-infinite perfect crystals, from plane-wave PAW DFT in our DFT code, in r²SCAN, PBEsol and LAK (the meta-GGA of Lebeda, Aschebrock and Kümmel), all on one structure. The junction's potential comes from a slab of 104 atoms, with about 15 Å or more of each crystal, k-points that span 38 Å or more, a Gaussian smearing of 0.1 eV and no search for lower electronic states. Each crystal's potential comes from a bulk run of its own. The plane waves fade out smoothly around 450 eV in r²SCAN, 330 eV in PBEsol and 570 eV in LAK. The conductance per area, G, is averaged over the electrons' energies at 300 K, with the atoms at rest, and is summed over 729 inequivalent k-points in r²SCAN, which the program refined. With G₁ and G₂ the perfect crystals' ballistic conductances, the specific resistance is 1/G − (1/G₁ + 1/G₂)/2, a formula that takes the arriving electrons' directions to be randomised. 1 fΩ m² is 10⁻¹⁵ Ω m². Those sizes and methods are of the cell with 3.04 guests per nm². The clean boundary has the same cutoffs, in its own repeat.", "structure_found_by": "The clean boundary is flat, ordered and at 0 K. 5,109 trials on interatomic potentials, ranked by the learned potential PET-MAD, proposed its forms. r²SCAN relaxed the best in a periodic bicrystal, whose boundaries are about 14 Å apart, and this is the lowest that ended soundly, or the simplest that ties with it. It was then set between two perfect crystals at r²SCAN's lattice, which were held at the offset of that bicrystal's grains, and r²SCAN relaxed the 19 Å between them again, in a slab with about 7 Å or more of each. At 1.01 guests per nm², a learned potential proposed the guest's sites, r²SCAN relaxed 6 of them, and the lowest sound one was taken. Each denser cell starts from that site in a smaller repeat, with no new search, so it needn't be the lowest form at its coverage, and whether it would form wasn't calculated. Every cell was relaxed as a bicrystal with guests at one of its two boundaries, whose grains could part and slide, and then between perfect crystals as the clean one was. The guests are an ordered array, and not a random one. The dilute guest had no moment over 0.1 μB, so no cell has spin.", "tests": "On 15 ordered grain boundaries in 11 conductors, 25 Å of each crystal in the slab changed the resistance by at most 0.5%. Relaxing a region about 10 Å thicker around each of those boundaries changed its resistance by at most 2%. As a second code, SIESTA with TBtrans repeated 200 of our smaller ordered boundaries in PBEsol, on the same structures and by the same formula. Of those, 95 had a guest, and 183 were drawn at random. It gave no result on 2 more. Our DFT code's whole resistance differed from SIESTA's by a median 1.3%, and by at most 20%. In seven null tests, in which the guest was the host's own atom in a shaken supercell, the resistance came within 1.5% of the clean boundary's, and our margin for a real change is twice that. Without the refined run, what the guests add in the main method moved by a median 0.2% of the clean boundary's resistance, and by at most 3%, in 51 cells of 19 cases. A null test at copper's coherent twin was then 3.6% off, so without that run the margin is 7% at a boundary that reflects under a tenth.", "lab_check": "We found no usable measurement of what a known amount of an impurity adds to a boundary's resistance. On elemental metals' clean boundaries this method missed its lab check, as in earlier studies, since real polycrystals resisted up to several times as much.", "the_dilute_site": {"about": "In r²SCAN, PBEsol and RPBE, on r²SCAN's structures, scaled to each method's lattice, at a fixed length and at 0 K. A negative energy favours the boundary over the guest's lowest site in the bulk. In 20 tests, twice the area moved such an energy by about 0.04 eV on average (3 to 6% of the mean size), and by 0.2 eV at most. The lab check above isn't of these energies.", "sort": "in place of Mo", "distance_from_the_boundary's_plane_A": 0.16, "segregation_energy_eV": {"r²SCAN": -1.43, "PBEsol": -1.32, "RPBE": -1.4}}, "by_coverage": [{"guests_per_nm2": 1.01, "guests'_spacing_along_their_rows_and_between_those_A": [10.0, 9.9], "doubts": ["Some of these results are doubtful; see the notes after them."], "results": {"r²SCAN": {"specific_resistance_fOhm_m2": 0.882, "conductance_per_fOhm_m2": 0.5876, "perfect_crystal's_ballistic_conductance_per_fOhm_m2": 1.22, "percent_of_channels_reflected": 51.8, "program's_estimate_of_the_k_sum's_error_in_the_conductance_percent": 0.9}, "PBEsol": {"specific_resistance_fOhm_m2": 0.843, "conductance_per_fOhm_m2": 0.6111, "perfect_crystal's_ballistic_conductance_per_fOhm_m2": 1.26, "percent_of_channels_reflected": 51.5, "program's_estimate_of_the_k_sum's_error_in_the_conductance_percent": 0.9}, "LAK": {"specific_resistance_fOhm_m2": 0.93, "conductance_per_fOhm_m2": 0.5615, "perfect_crystal's_ballistic_conductance_per_fOhm_m2": 1.17, "percent_of_channels_reflected": 52.2, "program's_estimate_of_the_k_sum's_error_in_the_conductance_percent": 0.9}}, "clean_boundary's_specific_resistance_fOhm_m2": {"r²SCAN": 0.858, "PBEsol": 0.817, "LAK": 0.91}, "added_resistance_fOhm_m2": {"r²SCAN": 0.024, "PBEsol": 0.026, "LAK": 0.02}, "added_as_percent_of_the_clean": {"r²SCAN": 3, "PBEsol": 3, "LAK": 2}, "agreement": "The change is within our margin of 3% in some of the methods.", "in_r²SCAN": {"guest's_neighbours_within_1.25_times_its_shortest_bonds_A": {"Mo": [2.81, 2.99, 2.99, 3.03, 3.04, 3.15, 3.19, 3.19, 3.19, 3.19, 3.2, 3.26, 3.26, 3.29, 3.29]}, "widening_over_the_clean_boundary_A": 0.02, "grains'_slide_from_the_start_A": 0.09, "largest_change_in_a_distance_under_3.5_A_from_the_start_A": 0.15, "guest's_Bader_charge_e": -0.35}, "notes_on_the_results": {"doubts": ["In r²SCAN and PBEsol and LAK this cell or the clean one lacks the second, refined self-consistent run, so their difference is less sure.", "In the transmission's longer slab r²SCAN leaves a force of 0.15 eV/Å on a relaxed atom."]}}, {"guests_per_nm2": 3.04, "guests'_spacing_along_their_rows_and_between_those_A": [4.5, 7.4], "doubts": ["Some of these results are doubtful; see the notes after them."], "results": {"r²SCAN": {"specific_resistance_fOhm_m2": 1.09, "conductance_per_fOhm_m2": 0.5234, "perfect_crystal's_ballistic_conductance_per_fOhm_m2": 1.22, "percent_of_channels_reflected": 57.1, "program's_estimate_of_the_k_sum's_error_in_the_conductance_percent": 0.8}, "PBEsol": {"specific_resistance_fOhm_m2": 1.03, "conductance_per_fOhm_m2": 0.5495, "perfect_crystal's_ballistic_conductance_per_fOhm_m2": 1.26, "percent_of_channels_reflected": 56.3, "program's_estimate_of_the_k_sum's_error_in_the_conductance_percent": 0.7}, "LAK": {"specific_resistance_fOhm_m2": 1.18, "conductance_per_fOhm_m2": 0.4934, "perfect_crystal's_ballistic_conductance_per_fOhm_m2": 1.18, "percent_of_channels_reflected": 58.0, "program's_estimate_of_the_k_sum's_error_in_the_conductance_percent": 0.8}}, "clean_boundary's_specific_resistance_fOhm_m2": {"r²SCAN": 0.858, "PBEsol": 0.817, "LAK": 0.91}, "added_resistance_fOhm_m2": {"r²SCAN": 0.233, "PBEsol": 0.208, "LAK": 0.266}, "added_as_percent_of_the_clean": {"r²SCAN": 27, "PBEsol": 26, "LAK": 29}, "agreement": "All 3 methods with a value have it raise the resistance, by 26% to 29%.", "in_r²SCAN": {"guest's_neighbours_within_1.25_times_its_shortest_bonds_A": {"Mo": [2.81, 2.99, 2.99, 3.05, 3.05, 3.18, 3.18, 3.21, 3.21, 3.22, 3.22, 3.27, 3.27, 3.27, 3.27]}, "widening_over_the_clean_boundary_A": 0.07, "grains'_slide_from_the_start_A": 0.1, "largest_change_in_a_distance_under_3.5_A_from_the_start_A": 0.08, "guest's_Bader_charge_e": -0.38}, "notes_on_the_results": {"doubts": ["In r²SCAN and PBEsol and LAK this cell or the clean one lacks the second, refined self-consistent run, so their difference is less sure.", "In the transmission's longer slab r²SCAN leaves a force of 0.17 eV/Å on a relaxed atom."]}}], "the_boundary": {"about": "In r²SCAN, for the clean boundary in the periodic bicrystal. A bond joins atoms within 3.8 Å. An atom is disturbed if its neighbours lie, as a root mean square, over a tenth of the shortest bond from their places in either grain.", "lattice_constants_A": [3.151, 3.151, 3.151], "energy_J_m2": 2.032, "excess_volume_A3_per_A2": 0.28, "repeat's_area_A2": 32.9, "the_boundary's_plane_is": "no mirror or glide plane", "disturbed_atoms_per_nm2": 27.3, "net_bonds_missing_per_nm2": 12.1, "shortest_distances_A": {"bicrystal": {"Mo–Mo": 2.47}, "bulk": {"Mo–Mo": 2.73}}}, "structure_at_3.04_guests_per_nm2": {"guest's_place_among_the_atoms_between_counted_from_0": 20, "repeat_in_the_plane_A": [[4.4559, 0.0, 0.0], [-2.2279, 7.3892, 0.0]], "lower_crystal": {"fills_the_heights_below_A": 3.886, "vectors_A": [[-4.4559, 0.0, 0.0], [-2.2279, -7.3892, 0.0], [0.0, -2.687, 0.475]], "atoms_A": [["Mo", 1.115, 3.751, 6.973]]}, "atoms_between_A": [["Mo", 1.115, 5.093, 4.113], ["Mo", 1.115, 2.405, 4.598], ["Mo", -1.113, 7.101, 5.07], ["Mo", -1.113, 4.417, 5.551], ["Mo", 3.343, 1.733, 6.009], ["Mo", 1.115, 6.43, 6.497], ["Mo", 1.115, 3.743, 6.975], ["Mo", 1.115, 1.063, 7.456], ["Mo", -1.113, 5.753, 7.927], ["Mo", 3.343, 3.084, 8.398], ["Mo", 3.343, 0.411, 8.852], ["Mo", 1.115, 5.08, 9.37], ["Mo", 1.115, 2.445, 9.828], ["Mo", -1.113, 7.075, 10.263], ["Mo", -1.113, 4.401, 10.879], ["Mo", 3.343, 1.769, 11.195], ["Mo", 1.115, 6.377, 11.591], ["Mo", 1.115, 3.761, 12.352], ["Mo", 1.115, 1.024, 12.486], ["Mo", 3.343, 0.261, 13.798], ["Ag", -1.113, 5.659, 13.8], ["Mo", 3.343, 2.853, 13.798], ["Mo", 1.116, 1.027, 15.108], ["Mo", 1.115, 3.759, 15.249], ["Mo", 1.115, 6.376, 16.004], ["Mo", 3.343, 1.766, 16.402], ["Mo", -1.113, 4.4, 16.721], ["Mo", -1.113, 7.074, 17.334], ["Mo", 1.115, 2.442, 17.766], ["Mo", 1.115, 5.076, 18.229], ["Mo", 3.343, 0.408, 18.742], ["Mo", 3.343, 3.082, 19.201], ["Mo", -1.113, 5.752, 19.669], ["Mo", 1.115, 1.059, 20.145], ["Mo", 1.115, 3.739, 20.614], ["Mo", 1.115, 6.426, 21.104], ["Mo", 3.343, 1.729, 21.587], ["Mo", -1.113, 4.414, 22.047], ["Mo", -1.113, 7.099, 22.527], ["Mo", 1.115, 2.402, 23.006]], "upper_crystal": {"fills_the_heights_above_A": 23.235, "vectors_A": [[4.4559, 0.0, 0.0], [2.2279, 7.3892, 0.0], [0.0, 2.687, 0.475]], "atoms_A": [["Mo", 1.115, 3.745, 20.623]]}}, "run_times": ["r²SCAN relaxation between two leads, in our DFT code (70 atoms): 14 s on one H200.", "r²SCAN relaxation of a bicrystal and its third vector, in our DFT code (168 atoms): 23 s on one H100.", "r²SCAN relaxation of a bicrystal and its third vector, in our DFT code (168 atoms): 177 s on 32 vCPUs (AMD EPYC).", "r²SCAN relaxation between two leads, in our DFT code (210 atoms): 39 s on one H100.", "r²SCAN transmission in our DFT code, 2 runs (104 to 312 atoms): 107 to 820 s each on one H100.", "PBEsol transmission in our DFT code, 2 runs (104 to 312 atoms): 138 to 884 s each on one H100.", "LAK transmission in our DFT code, 2 runs (104 to 312 atoms): 146 to 984 s each on one H100.", "r²SCAN transmission in our DFT code (104 atoms): 1,622 s on 32 vCPUs (Intel Xeon).", "PBEsol transmission in our DFT code (104 atoms): 598 s on 32 vCPUs (AMD EPYC).", "LAK transmission in our DFT code (104 atoms): 2,989 s on 32 vCPUs (Intel Xeon).", "r²SCAN relaxation of a bicrystal and its third vector, in our DFT code, 2 runs (56 atoms): 43 to 359 s each on 16 vCPUs (AMD EPYC, Intel Xeon).", "r²SCAN relaxation between two leads, in our DFT code (70 atoms): 128 s on 32 vCPUs (Intel Xeon)."]}